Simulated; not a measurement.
{"material": "amorphous AlGaO₃ on InGaAs₂", "family": "amorphous insulators on silicon, germanium and other cubic channels", "design": {"channel": "InGaAs2", "host": "Ga", "guest": "Al", "share": 0.5, "nitrogen": 0}, "what": "one periodic stack of amorphous AlGaO₃ and InGaAs₂(001), with two interfaces", "formula": "Al34Ga58In24As40O114", "method": "A stack is periodic, with two abrupt interfaces on InGaAs₂(001), and has no native oxide, interlayer, hydrogen or fixed charge. Both of the channel's faces end in Ga and In. The insulator has just enough extra anions to take the electrons of the faces' cut bonds. The channel is an unstrained, ordered cell of eight atoms, and not a random alloy. The insulator was melted and quenched between the faces by the learned potential PET-MAD, with every mass set to 25 u, under restraints that keep the channel whole, its back bonds free of anions, the anions apart and the film unpolarised. Then r²SCAN relaxed it for up to about eight steps at one k-point, with the channel's inner planes held, and lined up the two sides by the potentials at their atoms. The insulator's edges are medians over 6 cells of the glass alone, which PET-MAD quenched and r²SCAN relaxed. They are from PBE0 with 1/ε∞ of exact exchange, in one snapshot of PET-MAD's zero-point and 300 K vibrations. The channel's edges are HSE06's at r²SCAN's lattice, with the valence edge raised as spin–orbit coupling raises r²SCAN's. The code is our DFT code, but for the channel's lattice and spin–orbit shift and the glass's ε∞, which are VASP's.", "check_against_measurements": {"summary": "This method failed its check, against internal photoemission from one group on 12 channels and photoemission from seven groups on silicon. Between channels, a change in the insulator's conduction edge over the channel's valence edge was 0.68 eV off (root mean square), where 0.5 was allowed and predicting no change gives 0.70. A change of insulator was 0.69 eV off for electrons, against 0.64, and 0.87 for holes, against 0.92. Without silica, both were about twice as far off as predicting no change. Against internal photoemission, the conduction edges of insulators other than silica lay 0.5 eV too low on silicon, on average, and 0.5 eV too high on germanium. Barriers for holes were 0.7 eV too high on average, and Al₂O₃'s and HfO₂'s on silicon 0.9 to 2.3 eV too high. Nine of the alloy channels weren't compared, SiGe among them. The channel's gap, which the barrier for electrons subtracts, is unchecked, as are the density, the permittivity and the bonds.", "properties": {}}, "caveats": ["The potential feels no long-range field, and it sets where the ions near the interface end up, and so the interface's dipole. Melting eight pairs again in r²SCAN moved their mean barriers by up to 0.7 eV, and the standard errors leave that out.", "A stack has a gap if r²SCAN gives it over 0.3 eV at its one k-point. The others are averaged in, and the mean is unsound if they are the majority.", "By our own rule, a cell is partly crystallised if its cations' strongest Bragg peak is over half a perfect crystal's. Glassy ones have 0.15 to 0.4 of it, and some lie between.", "The hybrid's gaps of these glasses can miss those of real films by about 2 eV either way. Silica's is 9.9 eV against a measured 8.9 (Afanas'ev and Stesmans, 2000)."], "against_photoemission": "This very pair wasn't compared. In the check's Al₂O₃ on InGaAs₂, the insulator's conduction edge over the channel's valence edge is 0.27 eV below one group's measured value, and the barrier for holes is 1.33 eV above what follows from that group's gap of the insulator. This design may miss by another amount.", "this_stack": {"electron_barrier_ev": 1.296, "hole_barrier_ev": 4.01, "r2scan_gap_at_one_k_point_ev": 1.126}, "mean_of_all_stacks": {"electron_barrier_ev": 1.327, "hole_barrier_ev": 3.98, "percent_with_a_gap": 100.0}, "partly_crystallised": false, "strongest_bragg_peak_of_the_cations": 0.139, "mean_atom_of_the_channel_faces": {"bonds_to_insulator_anions": 2.375, "bonds_to_insulator_cations": 0.438, "bonds_along_the_face": 0.0, "share_with_under_four_bonds": 0.0}, "largest_force_left_ev_angstrom": 0.043, "quench_ps": 14.1, "structure_from_learned_potential": {"lattice_angstrom": [[11.782, 0.0, 0.0], [0.0, 11.782, 0.0], [0.0, 0.0, 32.944]], "sites_fractional": [["Ga", 0.9847, 0.9626, 0.4418], ["In", 0.2592, 0.2834, 0.454], ["Ga", 0.0123, 0.5158, 0.4458], ["In", 0.2501, 0.7151, 0.4584], ["Ga", 0.5274, 0.0344, 0.4391], ["In", 0.7786, 0.2527, 0.4487], ["Ga", 0.4991, 0.4851, 0.4428], ["In", 0.7318, 0.754, 0.4503], ["As", 0.1165, 0.3781, 0.4025], ["As", 0.3829, 0.1435, 0.4037], ["As", 0.132, 0.858, 0.4068], ["As", 0.3915, 0.6281, 0.4034], ["As", 0.6266, 0.3663, 0.402], ["As", 0.8987, 0.1221, 0.401], ["As", 0.6139, 0.8769, 0.3996], ["As", 0.8759, 0.6275, 0.4058], ["Ga", 0.0072, 0.2521, 0.3572], ["In", 0.2548, 0.0026, 0.3607], ["Ga", 0.0012, 0.7485, 0.3597], ["In", 0.253, 0.5031, 0.3585], ["Ga", 0.5029, 0.2519, 0.3571], ["In", 0.754, 0.0036, 0.3575], ["Ga", 0.4992, 0.7517, 0.3568], ["In", 0.7508, 0.4998, 0.3581], ["As", 0.1151, 0.125, 0.3129], ["As", 0.385, 0.375, 0.3129], ["As", 0.1151, 0.625, 0.3129], ["As", 0.385, 0.875, 0.3129], ["As", 0.6151, 0.125, 0.3129], ["As", 0.885, 0.375, 0.3129], ["As", 0.6151, 0.625, 0.3129], ["As", 0.885, 0.875, 0.3129], ["Ga", 0.0, 0.0, 0.2682], ["In", 0.25, 0.25, 0.2682], ["Ga", 0.0, 0.5, 0.2682], ["In", 0.25, 0.75, 0.2682], ["Ga", 0.5, 0.0, 0.2682], ["In", 0.75, 0.25, 0.2682], ["Ga", 0.5, 0.5, 0.2682], ["In", 0.75, 0.75, 0.2682], ["As", 0.1151, 0.375, 0.2235], ["As", 0.385, 0.125, 0.2235], ["As", 0.1151, 0.875, 0.2235], ["As", 0.385, 0.625, 0.2235], ["As", 0.6151, 0.375, 0.2235], ["As", 0.885, 0.125, 0.2235], ["As", 0.6151, 0.875, 0.2235], ["As", 0.885, 0.625, 0.2235], ["Ga", 0.0, 0.25, 0.1788], ["In", 0.25, 0.0, 0.1788], ["Ga", 0.0, 0.75, 0.1788], ["In", 0.25, 0.5, 0.1788], ["Ga", 0.5, 0.25, 0.1788], ["In", 0.75, 0.0, 0.1788], ["Ga", 0.5, 0.75, 0.1788], ["In", 0.75, 0.5, 0.1788], ["As", 0.1151, 0.125, 0.1341], ["As", 0.385, 0.375, 0.1341], ["As", 0.1151, 0.625, 0.1341], ["As", 0.385, 0.875, 0.1341], ["As", 0.6151, 0.125, 0.1341], ["As", 0.885, 0.375, 0.1341], ["As", 0.6151, 0.625, 0.1341], ["As", 0.885, 0.875, 0.1341], ["Ga", 0.993, 0.0065, 0.0895], ["In", 0.2468, 0.2605, 0.0889], ["Ga", 0.9939, 0.5039, 0.0915], ["In", 0.2561, 0.7455, 0.0887], ["Ga", 0.5014, 0.0005, 0.0896], ["In", 0.7463, 0.2543, 0.0886], ["Ga", 0.4901, 0.5016, 0.0867], ["In", 0.7437, 0.7594, 0.0905], ["As", 0.1038, 0.3866, 0.0456], ["As", 0.3945, 0.1383, 0.046], ["As", 0.1279, 0.8894, 0.0499], ["As", 0.3657, 0.6154, 0.0369], ["As", 0.6137, 0.382, 0.0428], ["As", 0.862, 0.1143, 0.0442], ["As", 0.6253, 0.892, 0.0447], ["As", 0.8829, 0.6336, 0.0478], ["Ga", 0.9946, 0.2351, 0.009], ["In", 0.2291, 0.0496, 0.0063], ["Ga", 0.9977, 0.7725, 0.0104], ["In", 0.1741, 0.5201, 0.9837], ["Ga", 0.5353, 0.2269, 0.9982], ["In", 0.7433, 0.0008, 0.979], ["Ga", 0.512, 0.7472, 0.0114], ["In", 0.7267, 0.5377, 0.0035], ["Al", 0.874, 0.2717, 0.6053], ["Al", 0.6329, 0.241, 0.5694], ["O", 0.1174, 0.6908, 0.8781], ["O", 0.9586, 0.3705, 0.5776], ["O", 0.5679, 0.1202, 0.6952], ["O", 0.3175, 0.8189, 0.5977], ["O", 0.1336, 0.2766, 0.8021], ["Ga", 0.4667, 0.7789, 0.6017], ["Ga", 0.6821, 0.9218, 0.5739], ["O", 0.2939, 0.5619, 0.8577], ["Al", 0.2368, 0.0134, 0.9118], ["Ga", 0.0671, 0.7743, 0.9221], ["O", 0.6347, 0.1381, 0.9724], ["O", 0.117, 0.1558, 0.5521], ["O", 0.2041, 0.2011, 0.6342], ["Ga", 0.2411, 0.923, 0.6418], ["O", 0.9819, 0.2653, 0.889], ["Al", 0.9547, 0.3716, 0.8503], ["Al", 0.0704, 0.994, 0.7348], ["O", 0.8764, 0.0684, 0.9343], ["Ga", 0.3243, 0.2569, 0.9375], ["O", 0.6279, 0.6019, 0.7229], ["O", 0.2103, 0.0603, 0.8626], ["Ga", 0.9004, 0.884, 0.5159], ["O", 0.6466, 0.3292, 0.7056], ["O", 0.8024, 0.3325, 0.6443], ["Al", 0.1038, 0.1212, 0.6036], ["Ga", 0.4894, 0.5997, 0.6777], ["Ga", 0.1402, 0.5382, 0.8766], ["O", 0.1042, 0.4738, 0.9239], ["O", 0.5354, 0.4779, 0.6439], ["O", 0.8714, 0.4529, 0.8835], ["O", 0.8955, 0.3114, 0.8062], ["O", 0.7427, 0.0275, 0.6095], ["Al", 0.7378, 0.7013, 0.81], ["Al", 0.6561, 0.4611, 0.5223], ["O", 0.8079, 0.1183, 0.8487], ["Ga", 0.7661, 0.2151, 0.8107], ["Al", 0.0382, 0.1414, 0.5056], ["Al", 0.8776, 0.0203, 0.6346], ["Ga", 0.9961, 0.2777, 0.7619], ["Ga", 0.8813, 0.3557, 0.5256], ["O", 0.1371, 0.5866, 0.4731], ["O", 0.7327, 0.818, 0.8445], ["Al", 0.2732, 0.6188, 0.7414], ["O", 0.0488, 0.7469, 0.7896], ["O", 0.2612, 0.5108, 0.78], ["O", 0.0496, 0.4498, 0.6559], ["Ga", 0.3562, 0.1177, 0.7567], ["Al", 0.745, 0.5359, 0.895], ["Ga", 0.3798, 0.3578, 0.5247], ["O", 0.92, 0.7651, 0.5515], ["O", 0.5315, 0.7336, 0.6518], ["O", 0.5977, 0.1114, 0.5459], ["Ga", 0.5554, 0.3272, 0.6579], ["Al", 0.6261, 0.7565, 0.9367], ["O", 0.9767, 0.4605, 0.4979], ["O", 0.1463, 0.7871, 0.5302], ["O", 0.8764, 0.8548, 0.4618], ["O", 0.2909, 0.1051, 0.9487], ["Ga", 0.2568, 0.1246, 0.5245], ["O", 0.2187, 0.2781, 0.893], ["O", 0.1506, 0.984, 0.605], ["O", 0.4007, 0.2743, 0.6604], ["O", 0.6218, 0.6644, 0.9809], ["Al", 0.5745, 0.8278, 0.8402], ["Al", 0.7752, 0.6306, 0.718], ["O", 0.4944, 0.6479, 0.5711], ["Al", 0.8575, 0.3702, 0.9304], ["O", 0.476, 0.2937, 0.9481], ["Al", 0.3622, 0.4799, 0.8198], ["O", 0.6022, 0.9407, 0.6631], ["O", 0.3926, 0.9782, 0.7305], ["O", 0.3726, 0.7425, 0.5064], ["O", 0.5653, 0.5474, 0.4909], ["O", 0.2644, 0.8384, 0.8356], ["O", 0.7401, 0.6795, 0.9093], ["O", 0.6396, 0.313, 0.8079], ["Ga", 0.2301, 0.2086, 0.8411], ["Al", 0.3484, 0.9751, 0.8427], ["O", 0.3224, 0.9795, 0.5246], ["O", 0.186, 0.5932, 0.7004], ["Ga", 0.9456, 0.7435, 0.654], ["O", 0.5903, 0.727, 0.7968], ["Al", 0.2288, 0.6759, 0.6566], ["Ga", 0.4831, 0.2323, 0.8214], ["Al", 0.4795, 0.9992, 0.6872], ["O", 0.7588, 0.264, 0.9147], ["Ga", 0.0698, 0.7214, 0.5715], ["O", 0.4997, 0.5182, 0.8024], ["O", 0.9573, 0.1417, 0.6172], ["O", 0.6561, 0.7575, 0.507], ["O", 0.3603, 0.3346, 0.8278], ["O", 0.5348, 0.7716, 0.8889], ["O", 0.1623, 0.1408, 0.4763], ["Al", 0.1008, 0.3198, 0.928], ["O", 0.9033, 0.6259, 0.6156], ["O", 0.8476, 0.5034, 0.7086], ["O", 0.8781, 0.2759, 0.7232], ["O", 0.267, 0.7601, 0.7572], ["O", 0.7797, 0.2561, 0.5646], ["O", 0.7455, 0.5428, 0.5526], ["Al", 0.4625, 0.0283, 0.5412], ["O", 0.7124, 0.8814, 0.9321], ["O", 0.419, 0.6101, 0.729], ["Ga", 0.6725, 0.802, 0.6532], ["O", 0.7527, 0.3812, 0.4928], ["O", 0.5007, 0.8289, 0.963], ["O", 0.312, 0.7311, 0.9225], ["Ga", 0.9998, 0.4978, 0.6073], ["O", 0.7321, 0.5689, 0.8352], ["O", 0.7294, 0.1418, 0.7613], ["Al", 0.1428, 0.4235, 0.7902], ["O", 0.0587, 0.4223, 0.7466], ["O", 0.2145, 0.3315, 0.9674], ["O", 0.8185, 0.7012, 0.765], ["O", 0.1055, 0.7219, 0.6286], ["O", 0.9703, 0.3238, 0.962], ["O", 0.9805, 0.6829, 0.7063], ["O", 0.9981, 0.9974, 0.499], ["O", 0.0681, 0.4643, 0.8351], ["O", 0.3485, 0.1145, 0.813], ["Ga", 0.5992, 0.2852, 0.9082], ["O", 0.211, 0.3648, 0.513], ["Ga", 0.8546, 0.1175, 0.7271], ["O", 0.8014, 0.0758, 0.6781], ["O", 0.4824, 0.9309, 0.8262], ["O", 0.5283, 0.9806, 0.4928], ["O", 0.5664, 0.3606, 0.5473], ["O", 0.6007, 0.2097, 0.6232], ["Ga", 0.6261, 0.4549, 0.83], ["Ga", 0.1237, 0.4875, 0.519], ["Al", 0.8002, 0.8156, 0.8947], ["Al", 0.1725, 0.8204, 0.7941], ["Ga", 0.3625, 0.16, 0.6223], ["O", 0.3529, 0.4173, 0.5746], ["Ga", 0.4313, 0.5221, 0.5996], ["O", 0.3825, 0.1322, 0.5712], ["O", 0.5244, 0.9098, 0.5737], ["O", 0.3881, 0.4132, 0.4705], ["O", 0.0016, 0.1223, 0.7481], ["Al", 0.9526, 0.7699, 0.7512], ["O", 0.527, 0.1961, 0.8718], ["O", 0.2885, 0.8049, 0.6777], ["Ga", 0.5207, 0.6862, 0.5151], ["O", 0.1662, 0.9723, 0.6941], ["O", 0.0776, 0.6903, 0.97], ["O", 0.9189, 0.8909, 0.9866], ["O", 0.0943, 0.5639, 0.5673], ["O", 0.375, 0.0226, 0.6502], ["Ga", 0.2548, 0.2557, 0.6822], ["O", 0.6199, 0.4396, 0.8859], ["Al", 0.8576, 0.1622, 0.8946], ["O", 0.9207, 0.2257, 0.4966], ["Al", 0.6118, 0.2079, 0.736], ["Al", 0.2667, 0.887, 0.7244], ["O", 0.1812, 0.9525, 0.7687], ["O", 0.1306, 0.9258, 0.9343], ["O", 0.3527, 0.5997, 0.6416], ["O", 0.3638, 0.9468, 0.897], ["O", 0.4886, 0.2042, 0.7649], ["Al", 0.5344, 0.623, 0.7638], ["O", 0.2491, 0.2084, 0.7323], ["O", 0.9411, 0.8361, 0.9011], ["O", 0.9487, 0.9107, 0.7354], ["Ga", 0.2848, 0.8389, 0.5425], ["Ga", 0.9974, 0.9942, 0.9556], ["Al", 0.7974, 0.3692, 0.6941], ["O", 0.7119, 0.7835, 0.5982], ["O", 0.0753, 0.1169, 0.9819], ["Ga", 0.0254, 0.5257, 0.7028], ["Al", 0.4215, 0.8273, 0.9194], ["O", 0.9275, 0.8872, 0.6375], ["O", 0.7693, 0.478, 0.9476], ["O", 0.6691, 0.1126, 0.4577], ["Ga", 0.8022, 0.6692, 0.5735], ["O", 0.7843, 0.7362, 0.6803], ["Ga", 0.273, 0.7183, 0.8707], ["Al", 0.6622, 0.0454, 0.5038], ["O", 0.7654, 0.9616, 0.5287], ["O", 0.3719, 0.2113, 0.502], ["Al", 0.6641, 0.0846, 0.6522]]}, "structure_after_r2scan": {"lattice_angstrom": [[11.782, 0.0, 0.0], [0.0, 11.782, 0.0], [0.0, 0.0, 32.944]], "sites_fractional": [["Ga", 0.9794, 0.9584, 0.4419], ["In", 0.2465, 0.27, 0.4505], ["Ga", 0.9998, 0.5113, 0.4436], ["In", 0.2421, 0.7071, 0.4581], ["Ga", 0.5251, 0.0285, 0.4392], ["In", 0.7717, 0.2468, 0.4482], ["Ga", 0.489, 0.4753, 0.4444], ["In", 0.7269, 0.7492, 0.4492], ["As", 0.108, 0.3748, 0.4012], ["As", 0.3818, 0.1383, 0.4032], ["As", 0.1276, 0.8539, 0.4071], ["As", 0.3899, 0.6252, 0.4043], ["As", 0.62, 0.3621, 0.4029], ["As", 0.8961, 0.1188, 0.401], ["As", 0.6096, 0.8736, 0.3993], ["As", 0.87, 0.6268, 0.4041], ["Ga", 0.0024, 0.2485, 0.3563], ["In", 0.251, 0.9984, 0.3609], ["Ga", 0.9991, 0.7471, 0.3592], ["In", 0.2506, 0.5005, 0.359], ["Ga", 0.5001, 0.2489, 0.3567], ["In", 0.7512, 0.0007, 0.3577], ["Ga", 0.496, 0.7482, 0.3565], ["In", 0.7454, 0.4952, 0.358], ["As", 0.1151, 0.125, 0.3129], ["As", 0.385, 0.375, 0.3129], ["As", 0.1151, 0.625, 0.3129], ["As", 0.385, 0.875, 0.3129], ["As", 0.6151, 0.125, 0.3129], ["As", 0.885, 0.375, 0.3129], ["As", 0.6151, 0.625, 0.3129], ["As", 0.885, 0.875, 0.3129], ["Ga", 0.0, 0.0, 0.2682], ["In", 0.25, 0.25, 0.2682], ["Ga", 0.0, 0.5, 0.2682], ["In", 0.25, 0.75, 0.2682], ["Ga", 0.5, 0.0, 0.2682], ["In", 0.75, 0.25, 0.2682], ["Ga", 0.5, 0.5, 0.2682], ["In", 0.75, 0.75, 0.2682], ["As", 0.1151, 0.375, 0.2235], ["As", 0.385, 0.125, 0.2235], ["As", 0.1151, 0.875, 0.2235], ["As", 0.385, 0.625, 0.2235], ["As", 0.6151, 0.375, 0.2235], ["As", 0.885, 0.125, 0.2235], ["As", 0.6151, 0.875, 0.2235], ["As", 0.885, 0.625, 0.2235], ["Ga", 0.0, 0.25, 0.1788], ["In", 0.25, 0.0, 0.1788], ["Ga", 0.0, 0.75, 0.1788], ["In", 0.25, 0.5, 0.1788], ["Ga", 0.5, 0.25, 0.1788], ["In", 0.75, 0.0, 0.1788], ["Ga", 0.5, 0.75, 0.1788], ["In", 0.75, 0.5, 0.1788], ["As", 0.1151, 0.125, 0.1341], ["As", 0.385, 0.375, 0.1341], ["As", 0.1151, 0.625, 0.1341], ["As", 0.385, 0.875, 0.1341], ["As", 0.6151, 0.125, 0.1341], ["As", 0.885, 0.375, 0.1341], ["As", 0.6151, 0.625, 0.1341], ["As", 0.885, 0.875, 0.1341], ["Ga", 0.9927, 0.0044, 0.0889], ["In", 0.2478, 0.2599, 0.0886], ["Ga", 0.9953, 0.5025, 0.0913], ["In", 0.2575, 0.743, 0.0887], ["Ga", 0.5029, 0.9992, 0.0897], ["In", 0.7472, 0.2522, 0.0885], ["Ga", 0.4895, 0.5006, 0.0865], ["In", 0.7452, 0.7587, 0.0897], ["As", 0.1027, 0.3829, 0.0447], ["As", 0.3941, 0.1342, 0.0456], ["As", 0.1254, 0.8828, 0.0491], ["As", 0.3636, 0.6101, 0.0365], ["As", 0.6105, 0.3759, 0.0424], ["As", 0.8571, 0.1085, 0.0426], ["As", 0.6242, 0.8917, 0.0429], ["As", 0.8809, 0.6272, 0.0472], ["Ga", 0.9934, 0.2311, 0.0092], ["In", 0.2296, 0.0415, 0.0067], ["Ga", 0.9957, 0.7633, 0.0098], ["In", 0.1694, 0.5141, 0.9821], ["Ga", 0.5269, 0.2259, 0.9969], ["In", 0.7367, 0.9972, 0.9752], ["Ga", 0.5097, 0.7418, 0.0118], ["In", 0.7245, 0.5306, 0.0032], ["Al", 0.8732, 0.2573, 0.6054], ["Al", 0.6332, 0.2312, 0.5726], ["O", 0.1158, 0.6795, 0.8779], ["O", 0.9515, 0.3603, 0.5769], ["O", 0.5663, 0.1013, 0.6967], ["O", 0.3158, 0.8053, 0.597], ["O", 0.1301, 0.2616, 0.8012], ["Ga", 0.4635, 0.7607, 0.6015], ["Ga", 0.6776, 0.9088, 0.5739], ["O", 0.2885, 0.5463, 0.8564], ["Al", 0.2281, 0.0003, 0.9113], ["Ga", 0.0563, 0.7637, 0.9208], ["O", 0.6255, 0.144, 0.9642], ["O", 0.1144, 0.1428, 0.5519], ["O", 0.2025, 0.1824, 0.6345], ["Ga", 0.2382, 0.9049, 0.6414], ["O", 0.9832, 0.2532, 0.8873], ["Al", 0.9494, 0.3601, 0.8499], ["Al", 0.0687, 0.9763, 0.7351], ["O", 0.8774, 0.0562, 0.9338], ["Ga", 0.3169, 0.2448, 0.9373], ["O", 0.6251, 0.5836, 0.7228], ["O", 0.2014, 0.0443, 0.8618], ["Ga", 0.8945, 0.8769, 0.5154], ["O", 0.6442, 0.3105, 0.7067], ["O", 0.7991, 0.315, 0.6447], ["Al", 0.1023, 0.1048, 0.6031], ["Ga", 0.4819, 0.5823, 0.6762], ["Ga", 0.1331, 0.527, 0.8749], ["O", 0.1011, 0.4629, 0.9223], ["O", 0.5322, 0.458, 0.6445], ["O", 0.8683, 0.4419, 0.8834], ["O", 0.8911, 0.2969, 0.8061], ["O", 0.7404, 0.0109, 0.6102], ["Al", 0.7304, 0.6839, 0.8092], ["Al", 0.6501, 0.4515, 0.5264], ["O", 0.8112, 0.1006, 0.8482], ["Ga", 0.7631, 0.198, 0.8114], ["Al", 0.0334, 0.135, 0.5056], ["Al", 0.8757, 0.0054, 0.6347], ["Ga", 0.9925, 0.2611, 0.7621], ["Ga", 0.8721, 0.3463, 0.5256], ["O", 0.1229, 0.5829, 0.4713], ["O", 0.7238, 0.8023, 0.8428], ["Al", 0.2699, 0.5982, 0.7403], ["O", 0.0453, 0.7282, 0.7895], ["O", 0.2587, 0.4913, 0.7792], ["O", 0.0406, 0.4362, 0.6545], ["Ga", 0.3565, 0.0934, 0.7583], ["Al", 0.7372, 0.5204, 0.895], ["Ga", 0.3395, 0.3584, 0.5216], ["O", 0.9158, 0.7589, 0.5512], ["O", 0.5291, 0.7162, 0.6514], ["O", 0.5912, 0.1061, 0.5467], ["Ga", 0.5535, 0.3084, 0.6593], ["Al", 0.6208, 0.7459, 0.9366], ["O", 0.9564, 0.4579, 0.4954], ["O", 0.1428, 0.7777, 0.53], ["O", 0.8718, 0.8488, 0.4611], ["O", 0.2846, 0.0918, 0.9478], ["Ga", 0.252, 0.11, 0.5229], ["O", 0.2143, 0.2637, 0.8922], ["O", 0.1481, 0.9673, 0.6045], ["O", 0.3984, 0.2559, 0.6607], ["O", 0.6197, 0.6585, 0.9816], ["Al", 0.567, 0.8111, 0.8391], ["Al", 0.7711, 0.6138, 0.7178], ["O", 0.496, 0.6319, 0.5707], ["Al", 0.8537, 0.3592, 0.9302], ["O", 0.4652, 0.2863, 0.9475], ["Al", 0.3588, 0.4611, 0.8198], ["O", 0.5988, 0.9234, 0.6632], ["O", 0.3901, 0.9565, 0.7304], ["O", 0.3677, 0.7292, 0.5065], ["O", 0.5535, 0.5281, 0.494], ["O", 0.2628, 0.819, 0.835], ["O", 0.7305, 0.6654, 0.9085], ["O", 0.6365, 0.2945, 0.8074], ["Ga", 0.2246, 0.1927, 0.8409], ["Al", 0.3421, 0.957, 0.8426], ["O", 0.3197, 0.9665, 0.5228], ["O", 0.1845, 0.5734, 0.6987], ["Ga", 0.9429, 0.7296, 0.6547], ["O", 0.5824, 0.7087, 0.7958], ["Al", 0.2282, 0.6563, 0.655], ["Ga", 0.4808, 0.2129, 0.8231], ["Al", 0.4768, 0.9816, 0.6875], ["O", 0.7633, 0.2499, 0.9124], ["Ga", 0.0651, 0.7149, 0.5716], ["O", 0.4957, 0.4983, 0.802], ["O", 0.9562, 0.1268, 0.6172], ["O", 0.6494, 0.7438, 0.5054], ["O", 0.3583, 0.3159, 0.8282], ["O", 0.5281, 0.7599, 0.8885], ["O", 0.1553, 0.1278, 0.475], ["Al", 0.0969, 0.3095, 0.927], ["O", 0.8984, 0.616, 0.6157], ["O", 0.8439, 0.487, 0.7084], ["O", 0.8756, 0.2586, 0.7232], ["O", 0.2616, 0.7391, 0.7564], ["O", 0.7797, 0.2349, 0.5653], ["O", 0.7513, 0.5347, 0.5506], ["Al", 0.4594, 0.0144, 0.5415], ["O", 0.7073, 0.8707, 0.9301], ["O", 0.4153, 0.5898, 0.728], ["Ga", 0.6692, 0.7851, 0.6532], ["O", 0.7356, 0.3613, 0.4964], ["O", 0.4973, 0.8212, 0.9627], ["O", 0.3122, 0.713, 0.9231], ["Ga", 0.993, 0.4878, 0.6064], ["O", 0.7257, 0.5523, 0.8345], ["O", 0.7279, 0.1233, 0.762], ["Al", 0.138, 0.4081, 0.7893], ["O", 0.0552, 0.4056, 0.7456], ["O", 0.2075, 0.3199, 0.9666], ["O", 0.8139, 0.6851, 0.7647], ["O", 0.1045, 0.708, 0.6282], ["O", 0.9676, 0.313, 0.9608], ["O", 0.9786, 0.6667, 0.7065], ["O", 0.9907, 0.9915, 0.4992], ["O", 0.0621, 0.4517, 0.8334], ["O", 0.3442, 0.0961, 0.8141], ["Ga", 0.6007, 0.2474, 0.9134], ["O", 0.1824, 0.3581, 0.5102], ["Ga", 0.8524, 0.1001, 0.7278], ["O", 0.8003, 0.0589, 0.6785], ["O", 0.4756, 0.9148, 0.825], ["O", 0.5252, 0.9751, 0.4929], ["O", 0.5743, 0.3652, 0.5613], ["O", 0.5983, 0.1901, 0.6251], ["Ga", 0.6212, 0.4348, 0.8314], ["Ga", 0.1019, 0.4853, 0.5165], ["Al", 0.7914, 0.8003, 0.8927], ["Al", 0.1695, 0.8002, 0.7941], ["Ga", 0.3622, 0.1429, 0.6215], ["O", 0.3405, 0.4133, 0.5718], ["Ga", 0.4423, 0.4972, 0.5968], ["O", 0.3763, 0.1162, 0.5702], ["O", 0.5204, 0.8957, 0.5736], ["O", 0.3656, 0.4114, 0.468], ["O", 0.0007, 0.1055, 0.7476], ["Al", 0.9484, 0.7525, 0.7515], ["O", 0.5297, 0.1728, 0.8723], ["O", 0.2865, 0.7856, 0.677], ["Ga", 0.5153, 0.6723, 0.5146], ["O", 0.1629, 0.9519, 0.6939], ["O", 0.072, 0.6801, 0.9687], ["O", 0.9143, 0.8784, 0.9852], ["O", 0.0811, 0.5573, 0.5657], ["O", 0.372, 0.0071, 0.6505], ["Ga", 0.2566, 0.2251, 0.6832], ["O", 0.6186, 0.4196, 0.8865], ["Al", 0.8627, 0.1489, 0.8935], ["O", 0.9181, 0.2211, 0.4956], ["Al", 0.6095, 0.1896, 0.7376], ["Al", 0.2635, 0.866, 0.7239], ["O", 0.1794, 0.9322, 0.7684], ["O", 0.1204, 0.9144, 0.9333], ["O", 0.353, 0.5827, 0.6387], ["O", 0.3546, 0.9313, 0.8968], ["O", 0.4863, 0.1822, 0.7663], ["Al", 0.5305, 0.6013, 0.7631], ["O", 0.2485, 0.1812, 0.7332], ["O", 0.9328, 0.8129, 0.8956], ["O", 0.9465, 0.8934, 0.7357], ["Ga", 0.2825, 0.8267, 0.5421], ["Ga", 0.9961, 0.9877, 0.9592], ["Al", 0.7943, 0.3521, 0.6945], ["O", 0.7074, 0.7705, 0.5981], ["O", 0.0736, 0.1088, 0.984], ["Ga", 0.0214, 0.509, 0.7021], ["Al", 0.4164, 0.8147, 0.9198], ["O", 0.9276, 0.8728, 0.6375], ["O", 0.7647, 0.4655, 0.9477], ["O", 0.6658, 0.1055, 0.4579], ["Ga", 0.8008, 0.661, 0.5732], ["O", 0.7816, 0.7203, 0.6804], ["Ga", 0.2718, 0.7016, 0.8715], ["Al", 0.6577, 0.0418, 0.5047], ["O", 0.7577, 0.9513, 0.5284], ["O", 0.3557, 0.2109, 0.5019], ["Al", 0.6623, 0.0665, 0.6534]]}, "definitions": "The barrier for holes is the channel's valence edge less the insulator's, and that for electrons is the insulator's conduction edge less the channel's. By our own rule, the glass's valence edge passes over one filled level for every 20 anions, which in oxides usually puts it 0.2 to 0.7 eV under the highest, and with nitrogen can put it further. Its conduction edge passes over up to as many empty levels that are spread over fewer than ten atoms.", "run_times": ["r²SCAN and HSE06 on the channel's crystal in our DFT code (8 atoms): 279 s on 16 vCPUs (AMD EPYC).", "melt, quench and vibrations of the glass with PET-MAD, 6 runs (125 atoms): 2,563 to 3,198 s each on 4 vCPUs (AMD EPYC).", "r²SCAN relaxation of the glass in our DFT code, 6 runs (125 atoms): 83 to 258 s each on 16 vCPUs (AMD EPYC).", "levels of the glass in our DFT code, once with HSE06 and twice with dielectric-dependent PBE0, 6 runs (125 atoms): 264 to 330 s each on 16 vCPUs (AMD EPYC).", "melt and quench of the insulator on the channel with PET-MAD, 10 runs (270 atoms): 1,640 to 2,288 s each on 16 vCPUs (AMD EPYC).", "r²SCAN relaxation of the stack in our DFT code, 10 runs (270 atoms): 268 to 981 s each on 16 vCPUs (AMD EPYC, Intel Xeon)."]}